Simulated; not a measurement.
{"formula": "La5ScAg4", "space_group": "P4/mmm", "property": "Bader charges", "method": {"name": "r²SCAN, with Bader's analysis of the density", "program": "our DFT code", "known_error": "In our tests on over 100 crystals, our DFT code's and VASP's mean charges of an element differed by 0.01 e in the median, and by about 0.3 e at most, in perchlorates, where our DFT code's match a calculation with all the electrons."}, "notes": ["Sites are numbered by element in the order of the structure's list, and are given only where an element's atoms differ by 0.05 e or more.", "A Bader charge is not an oxidation state: in a salt it's usually smaller, and in an alloy it also counts how the atoms share the space.", "Our own script averages the atoms' charges, and gives any maximum of the density on a bond between two like atoms of a non-metal or metalloid to those atoms.", "Electrons between the atoms, as in an electride, count as an atom's unless the density has a maximum there."], "values": {"mean_charges_e": {"La": 1.12, "Sc": -0.25, "Ag": -1.34}, "charges_of_unlike_sites_e": {"La1": 1.33, "La2": 1.33, "La3": 0.81}, "mean_basin_volumes_Å3": {"La": 26.4, "Sc": 29.5, "Ag": 30.8}}, "structure": {"cell": {"a": 3.823, "c": 19.493}, "sites": [["La", "1a", 0, 0, 0], ["La", "2g", 0, 0, 0.1948], ["La", "2g", 0, 0, 0.3891], ["Sc", "1d", 0.5, 0.5, 0.5], ["Ag", "2h", 0.5, 0.5, 0.0966], ["Ag", "2h", 0.5, 0.5, 0.2968]], "relaxed_in": "r²SCAN", "starting_structure": "a calculated one from the Alexandria database"}, "ground_state": {"method": "r²SCAN", "program": "our DFT code", "energy_above_hull_meV_per_atom": 32, "magnetic_order": "none"}, "run_times": {"this_property": ["Our DFT code, r²SCAN single point with Bader charges (10 atoms, 324 k-points): 35 s on 4 vCPUs (AMD EPYC)."]}}